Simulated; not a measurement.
{"formula": "Rb2Cu2TiS4", "space_group": "P4_2/mcm", "property": "relaxed structure and ground state", "method": {"name": "r²SCAN+D4", "program": "dft", "in_general": "The crystal is relaxed with density functional theory in a plane-wave PAW code, using r²SCAN+D4, with spin. That is r²SCAN, a meta-GGA functional, with the D4 correction for dispersion forces. DFT starts from a learned potential's guess (PET-MAD or PET-OMat) where that lies near the starting structure, and from the starting structure too where the guess goes far. A few collinear magnetic orders are tried wherever a moment survives, and the relaxation keeps the starting symmetry unless such an order lowers it. All this is at 0 K, for perfectly ordered crystals, without zero-point energy, spin–orbit coupling or a Hubbard U. D4 adds an attraction between pairs of atoms, whose strength goes by their elements, their numbers of neighbours and their estimated charges, and a term for triples. For many elements the pairs' strength can change abruptly with the number of neighbours, which put steps of up to 40 meV per atom in the energies of their measured crystals as we scaled the cells. Such steps turned up with Be, Na, Mg, K, Ca, Cr, Mn, Fe, Co, Ni, Rb, Sr, Tc, Ru, Pd, In, Sn, Cs, Ba, Eu, Re, Os, Tl and Pb, though seldom with some of them. Smaller ones, of up to about 7 meV per atom, also turned up with some of the other elements, most often Mo and W."}, "notes": ["The dispersion term of r²SCAN+D4 can change abruptly with an atom's number of neighbours. As we scaled measured crystals' cells, this put steps of up to 11 meV per atom in the energies of some with Rb. We didn't check this crystal or its elements' references for such a step. One could make its cell and energy wrong."], "structure": {"cell": {"a": 5.566, "c": 13.207}, "sites": [["Rb", "4i", 0.2614, 0.2614, 0], ["Cu", "4e", 0, 0.5, 0.25], ["Ti", "2b", 0, 0, 0.25], ["S", "8o", 0.2393, 0.2393, 0.3461]], "relaxed_in": "r²SCAN+D4", "starting_structure": "a measured one from the Crystallography Open Database", "before_relaxation": {"space_group": "P4_2/mcm", "cell": {"a": 5.605, "c": 13.154}, "sites": [["Rb", "4i", 0.2631, 0.2631, 0], ["Cu", "4e", 0, 0.5, 0.25], ["Ti", "2b", 0, 0, 0.25], ["S", "8o", 0.2368, 0.2368, 0.348]]}}, "values": {"volume_Å3_per_atom": 22.73, "density_g_per_cm3": 3.85, "formation_energy_eV_per_atom": -1.229, "band_gap_eV": 1.83, "least_direct_gap_eV": 2.09, "magnetic_order": "none"}, "measured": ["Measured at 153 K: a = 5.605 Å and c = 13.154 Å (Huang and Ibers, Inorganic Chemistry, 2001; COD 4319681). The relaxed volume is 1.0% smaller. In the measured cell, the relaxed fractional coordinates put every atom within 0.04 Å of its measured place."], "notes_on_the_results": {"notes": ["Relaxed Rb₂Cu₂TiS₄: space group P4_2/mcm, 18 atoms in the primitive cell, 22.73 Å³ per atom, 3.85 g/cm³", "Neighbours: Rb has 8 S (4 at 3.44 and 4 at 3.45 Å) [RbS₈ cube]. Cu has 4 S at 2.34 Å and 2 Ti at 2.78 Å [CuS₄ tetrahedron, angles 103 to 114°]. Ti has 4 S at 2.27 Å and 4 Cu at 2.78 Å [TiS₄ tetrahedron]. S has 1 Ti at 2.27 Å, 2 Cu at 2.34 Å and 4 Rb (2 at 3.44 and 2 at 3.45 Å). The shortest Rb–Rb distance is 3.76 Å, Rb–Cu 3.84 Å, Rb–Ti 3.89 Å and Cu–Cu 3.94 Å.", "Formation energy: −1.229 eV per atom, from bcc Rb (space group Im-3m), fcc Cu (space group Fm-3m), ω-Ti (space group P6/mmm; r²SCAN+D4 puts this form 18 meV per atom lower than hcp Ti) and orthorhombic S₈ (space group Fddd).", "Magnetism: no moments survive from a start with parallel spins.", "Band gap (r²SCAN+D4): 1.83 eV, indirect, from M to Γ. The least direct gap is 2.09 eV, at Γ."]}, "run_times": {"this_calculation": ["r²SCAN+D4 single point, 2 runs (18 atoms): 18 s (100 k-points) and 23 s (32 k-points, spin-polarised) on 4 vCPUs (AMD EPYC).", "r²SCAN+D4 relaxation (18 atoms, 32 k-points, 5 steps): 14 s on 4 vCPUs (AMD EPYC).", "r²SCAN+D4 single point with band energies, 2 runs (18 atoms, 32 k-points): 10 s (bands at 6 k-points) and 16 s (bands at 25 k-points) on 4 vCPUs (AMD EPYC).", "Together these used 5.4 vCPU-minutes."]}}